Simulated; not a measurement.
{"formula": "AgAuCl4", "space_group": "C2/c", "property": "lattice thermal conductivity", "of": {"temperature_K": 300}, "method": {"name": "the phonons' Boltzmann equation with three-phonon, four-phonon and isotope scattering, and wave-like tunnelling between branches, on forces from r²SCAN+rVV10", "program": "The DFT code, phono3py 4.13 and FourPhonon 1.3, with our own scripts for the force constants", "known_error": "In our tests near 300 K, some in PBEsol, crystals that were too anharmonic for this method or had imaginary modes came out at 0.3 to 4 times the measured value."}, "notes": ["Wavevectors q are in the reciprocal axes of the conventional cell.", "The values leave out spin–orbit coupling.", "The remaining notes are on the crystal's structure and ground state.", "r²SCAN+rVV10 puts Cu's and Ag's filled d levels too high, so such a compound's gap is typically 1 to 2 eV too narrow, and can close."], "caution": "Some of these results are doubtful; see the notes after them.", "structure": {"cell": {"a": 12.405, "b": 4.024, "c": 13.041, "beta": 117.84}, "sites": [["Ag", "4e", 0, 0.4836, 0.25], ["Au", "4a", 0, 0, 0], ["Cl", "8f", 0.1206, 0.016, 0.4087], ["Cl", "8f", 0.1404, 0.3197, 0.6502]], "relaxed_in": "r²SCAN+rVV10", "starting_structure": "a measured one from the Crystallography Open Database"}, "values": {"conductivity_W_per_m_K": null}, "ground_state": {"method": "r²SCAN+rVV10", "program": "dft", "energy_above_hull_meV_per_atom": 0, "magnetic_order": "none"}, "notes_on_the_results": {"notes": ["The conductivity isn't settled, since at 300 K the calculated widths of its phonons are on average 13.5% of their frequencies, and we trust this perturbation theory only up to 8%. The fitted force constants give no imaginary phonon.", "Much of the heat would pass by tunnelling between modes, which this method overestimates in a crystal of weakly bound layers, chains or molecules. The solution itself came to 0.41 W/(m K), as a mean over directions. That and the figures below may be far off, and count as no values. In our tests, crystals that were too anharmonic mostly came out at 0.4 to 0.9 times their measured conductivities, but CuI at 4 times. The force constants were fitted to the forces in 118 randomly displaced supercells, with Born charges found by perturbation theory with r²SCAN.", "By direction, the solution came to 0.42 W/(m K) along a, 0.34 along b and 0.56 along c, and its principal values are 0.34, 0.34 and 0.57. The lowest lies along b. The lowest isn't settled, since much of it is tunnelling between modes, which this method overestimates across weakly bound layers or chains.", "The heat capacity is 1.62 MJ/(m³ K). In displacements as large as classical thermal motion's, the cubic forces are 21% of the harmonic ones. The strongest bonds set that figure, which says little of a loosely held atom. Over all the modes, most of which carry little heat, the phonons' widths are on average 13.5% of their frequencies. Four-phonon collisions make 29% of the scattering of those that carry the heat.", "Half of the heat is carried by phonons below 21 cm⁻¹, and nine tenths below 73, in a spectrum that reaches 349 and whose widest gap runs from 203 to 300. Half is carried by free paths of over 3.6 nm, in modes that hold 1.3% of the heat capacity. Half is carried by phonons that are faster than 1.2 km/s, and half by those that live longer than 3.1 ps. These medians follow whichever modes still carry the heat, so more scattering can raise them.", "By frequency, in steps of 20 cm⁻¹ from zero, the shares of the heat are 48, 22, 14, 8, 2, 1 and 1%, with 4% above 140. By branch, counted from the lowest at each wavevector, the first 6 carry 20, 20, 20, 7, 4 and 4%, and the other 30 together 25%.", "These are the 8 modes with the largest shares of the heat on this mesh of 750 wavevectors, each with its number of equivalent wavevectors, its frequency, speed and lifetime, and their joint share: branch 3 at q = (0, 0, 1/5), ×2, 14 cm⁻¹, 2.4 km/s, 15 ps, 2.6%; branch 3 at q = (1/5, 0, 0), ×2, 13 cm⁻¹, 2.1 km/s, 19 ps, 2.5%; branch 3 at q = (1/5, 0, −1/5), ×2, 17 cm⁻¹, 2.6 km/s, 10 ps, 2.2%; branch 2 at q = (0, 1/15, 1/5), ×4, 10 cm⁻¹, 1.6 km/s, 15 ps, 2.2%; branch 3 at q = (0, 1/15, 0), ×2, 13 cm⁻¹, 2.3 km/s, 13 ps, 2.0%; branch 2 at q = (1/5, 1/15, 0), ×4, 10 cm⁻¹, 1.6 km/s, 15 ps, 2.0%; branch 1 at q = (0, 0, 1/5), ×2, 8 cm⁻¹, 1.3 km/s, 32 ps, 1.6%; branch 1 at q = (1/5, 1/15, −1/5), ×4, 10 cm⁻¹, 1.5 km/s, 14 ps, 1.6%. The modes nearest Γ also stand for the longer waves that the mesh misses, so their shares, and those of the lowest frequencies, depend on the mesh. The four-phonon rates are sampled at random, so the lifetime and share of a mode that is scattered mostly that way can be far off.", "It would be 27% higher without four-phonon scattering, the same with one isotope of each element, and the same by relaxation times. Tunnelling between modes gives 45% of it, or 0.19 W/(m K), which is left out of the shares of the heat above. Our own correction for the longest sound waves, which phono3py's mesh samples poorly, gives 7% of the conductivity. In grains of 100 nm, whose walls scatter every phonon, it is 0.39 W/(m K), or 95% as much. That includes 0.19 W/(m K) of tunnelling, which was calculated again with the walls' scattering added to the modes' widths. Of the heat in those grains, tunnelling aside, half is carried below 24 cm⁻¹ and nine tenths below 76, and the lowest three branches carry 56%. Tunnelling isn't calculated again for the mean values without four-phonon scattering and with one isotope of each element, but is held at 0.19 W/(m K).", "By the fitted force constants, the lowest optical mode at Γ is 27 cm⁻¹, moving the atoms mostly along a, with 87% of its kinetic energy on Ag and 13% on Cl; and the lowest mode of the waves that double the cell, at q = (1/2, 1/2, 1/2), is 13 cm⁻¹, moving the atoms mostly along a, with 63% of its kinetic energy on Ag, 19% on Au and 18% on Cl. Under 40 cm⁻¹ the fit can be off by tens of cm⁻¹, and can hide a weak instability. A mode can be low because its atoms are heavy, so these shares needn't show which atom is held most loosely.", "At 300 K its phonons are strongly damped. Heat then also shifts their frequencies, which is left out, and can change the value by a third or more.", "In its harmonic spectrum, by frozen waves, a mode at Γ or on the zone's boundary is too soft, beside the calculation's noise, to be sure of its frequency or that it's real."]}, "run_times": {"this_property": ["Drawing of randomly displaced supercells: 2 s on 4 vCPUs (AMD EPYC).", "r²SCAN+rVV10 single point, 122 runs: from 7 s (36 atoms, 2×2×2 k-mesh) to 30 s (60 atoms, 16 k-points) on 16 vCPUs, summing to 30 min.", "r²SCAN DFPT permittivity and Born charges with their ground state (12 atoms, 162 k-points, further k-points of its own for the field's response): 59 s on 16 vCPUs (AMD EPYC).", "phono3py and FourPhonon, phonon Boltzmann transport with three-phonon scattering and randomly sampled four-phonon processes, after a fit of force constants to given forces (12 atoms, 750 three-phonon q-points): 8.8 min on 16 vCPUs (AMD EPYC).", "Together these used 11 vCPU-hours."]}}